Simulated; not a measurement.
{"formula": "MnGa", "space_group": "C2/m", "property": "orbital make-up of the electronic states", "method": {"name": "r²SCAN, with Löwdin's projections of the states", "program": "our DFT code", "known_error": "In our tests on 61 crystals, our DFT code and VASP agreed within 0.05 eV on a centre and 1 point on a share nine times in ten, but another choice of orbitals often changes a share by 10 to 60% of itself, and typically moves a centre by 0.1 eV, or by 0.3 for an early metal's d and 0.7 for a metal's p."}, "notes": ["Our DFT code projects the states on free atoms' orbitals, made orthogonal by Löwdin's method, and our own script averages over energy, so counts and shares are approximate.", "A shell's centre is the mean energy of the middle 80% of its filled states, over all its element's atoms, and its marks are the means around their 10% and 90% points. Its count includes its share of the bonds, so a formally empty shell has one too.", "Energies are from the Fermi level, and states are counted down to −12 eV, or −17 for Ga 4s and Ga 4p. A shell may have gaps between its marks, so its centre is a mean and needn't be a level. Weight in a distant band can pull a mark far out, and the centre too.", "Densities of states are of both spins, and are converged to about 5%, except beside narrow peaks and in dips. Those at the Fermi level are averaged over about 0.1 eV, so beside a steep edge they take in its tail.", "The rest of the states lies in shells that aren't named, such as most elements' outer s, or in no orbital, as between the atoms. Most metals' empty p shells aren't projected on, so their neighbours' counts and shares take in part of that weight.", "The remaining notes are on the crystal's structure and ground state.", "r²SCAN can give a metal moments that are too large, or that the real one lacks, and can choose the wrong order.", "r²SCAN's large moments on Mn made several metals' volumes over 5% too large in our tests."], "caution": "The crystal's structure or ground state is in some doubt; see the notes after the results.", "values": {"filled_shells": {"Mn 3d": {"electrons_per_atom": 5.7, "centre_eV": -2.57, "lower_mark_eV": -4.3, "upper_mark_eV": -0.8}, "Ga 4s": {"electrons_per_atom": 1.2, "centre_eV": -7.04, "lower_mark_eV": -10.2, "upper_mark_eV": -2.4}, "Ga 4p": {"electrons_per_atom": 2.5, "centre_eV": -3.89, "lower_mark_eV": -8.4, "upper_mark_eV": -0.8}}, "states_at_the_fermi_level_per_eV_per_atom": 0.37, "mean_states_per_eV_per_atom_in_ranges_from_the_fermi_level": {"−1.5 to 0 eV": 0.61, "−0.3 to 0 eV": 0.37, "0 to 0.3 eV": 0.43, "0 to 1.5 eV": 0.45}, "shares_at_the_fermi_level_percent": {"Mn 3d": 59, "Ga 4p": 29, "Ga 4s": 3, "the rest": 9}, "states_at_the_fermi_level_per_eV_per_atom_of_its_element": {"Mn 3d": 0.44, "Ga 4s": 0.02, "Ga 4p": 0.21}}, "structure": {"cell": {"a": 17.987, "b": 2.82, "c": 4.512, "beta": 90.32}, "sites": [["Mn", "4i", 0.0608, 0, 0.1895], ["Mn", "4i", 0.1848, 0, 0.5709], ["Ga", "4i", 0.3135, 0, 0.9193], ["Ga", "4i", 0.4379, 0, 0.3097]], "relaxed_in": "r²SCAN", "starting_structure": "a calculated one from the Alexandria database"}, "ground_state": {"method": "r²SCAN", "program": "our DFT code", "energy_above_hull_meV_per_atom": 49, "magnetic_order": "antiferromagnetic"}, "notes_on_the_results": {"notes": ["Within 1.5 eV of the Fermi level the density of states, per eV and atom and averaged over about 0.1 eV, is highest (0.85) at −0.55 eV. Within 1.5 eV of the Fermi level it is lowest (0.32) at +0.45 eV.", "The remaining notes are on the crystal's structure and ground state.", "The crystal lies 49 meV per atom above another structure of this formula, one from the Materials Project in space group P4/mmm."]}, "run_times": {"this_property": ["Our DFT code, r²SCAN single point with density of states (16 atoms, 845 k-points, 4,232-point k-mesh for the density of states, spin-polarised): 3.7 min on 16 vCPUs (AMD EPYC)."]}}